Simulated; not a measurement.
{"formula": "Ni2HfAl", "space_group": "Fm-3m", "property": "surface energy and work function", "of": {"face": "(1 1 0)", "termination": "Ni2HfAl, with Ni2HfAl at 2.14 Å beneath it as cut"}, "method": {"name": "r²SCAN on a slab", "program": "dft", "known_error": "In our r²SCAN tests, work functions were 0.2 eV too low on average and up to 0.7 (37 faces of 16 crystals), and five elements' mean surface energies within 21% of measurement; compounds' are untested."}, "notes": ["The slab has no spin, so any moment that Ni would take up at the face is left out.", "The surface stress is rough: in our test on one face of a metal, it went from 0.8 to 1.9 N/m with the mesh and the thickness.", "The cut breaks 15.5 Hf–Al (3.02 Å), 15.5 Ni–Al (2.62 Å), 15.5 Ni–Hf (2.62 Å) and 15.5 Ni–Ni (3.02 Å) bonds per nm², for the two new faces together.", "The slab is bare and stoichiometric. A learned potential (PET-OMat) chose its cut and starting positions, from which r²SCAN relaxed it. A reconstruction may have been missed, and no other thickness was tried.", "The values leave out spin–orbit coupling.", "The remaining notes are on the crystal's structure and ground state.", "A real form can lie above another if it is made at high pressure or temperature. DFT can also misrank two forms, as r²SCAN puts rutile above anatase, and hcp Co above bcc."], "values": {"surface_energy_J_per_m2": 1.9, "work_function_eV": 4.1, "tensile_surface_stress_averaged_over_directions_N_per_m": 3.7, "outer_atoms_move_out_from_slab_middle_A": {"Ni": -0.14, "Hf": 0.12, "Al": -0.03}}, "structure": {"cell": {"a": 6.042}, "sites": [["Ni", "8c", 0.25, 0.25, 0.25], ["Hf", "4a", 0, 0, 0], ["Al", "4b", 0.5, 0.5, 0.5]], "relaxed_in": "r²SCAN", "starting_structure": "a calculated one from the Materials Project", "slab": {"atoms": 28, "thickness_A": 15.0, "surface_cell": {"a": 4.27, "b": 6.04, "gamma": 90.0}}}, "ground_state": {"method": "r²SCAN", "program": "dft", "energy_above_hull_meV_per_atom": 17, "magnetic_order": "none"}, "notes_on_the_results": {"notes": ["The remaining notes are on the crystal's structure and ground state.", "The crystal lies 17 meV per atom above another structure of this formula, one from Alexandria in space group P6_3/mmc."]}, "run_times": {"this_property": ["The learned potential PET-OMat, first guess at the structure, which DFT may not use (4 atoms): 11 s on 4 vCPUs (AMD EPYC).", "The learned potential PET-OMat, screening and relaxations of candidate slabs, 3 runs (at most 112 atoms): from 25 s (1 face) to 96 s (8 faces) on 16 vCPUs, summing to 2.6 min.", "r²SCAN relaxation in a fixed cell, 5 runs (cell with vacuum): from 17 s (16 atoms, 81 k-points, 5 steps) to 63 s (32 atoms, 45 k-points, 5 steps) on 16 vCPUs (AMD EPYC), summing to 3.2 min.", "r²SCAN single point, 5 runs: from 31 s (20 atoms, 169 k-points, cell with vacuum) to 63 s (40 atoms, 81 k-points, cell with vacuum) on 16 vCPUs (AMD EPYC), summing to 3.6 min.", "r²SCAN single point, 5 runs: from 26 s (4 atoms, 3,211 k-points) to 49 s (16 atoms, 169 k-points, cell with vacuum) on 4 vCPUs (AMD EPYC), summing to 3.3 min.", "Together these used 2.7 vCPU-hours.", "These runs were for 5 cuts of its faces together."]}}